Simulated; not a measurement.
{"material": "amorphous SiO₂/largely crystalline HfO₂ with an oxide layer of 75% Pa and 25% B", "family": "dipole layers between amorphous silica and largely crystalline hafnia", "design": {"dopant": "B", "codopant": "Pa", "share": 75}, "added_cations_1e14_per_cm2": {"B": 1.81, "Pa": 5.44}, "method": "Learned potentials made this structure. NEP89 quenched the two films, and PET-MAD relaxed them, and then, with every mass set to 25 u, melted the middle of the stack at 5000 K, held it at 3200 K for 4.5 ps, cooled it to 1400 K in 9 ps and then to 100 K, and relaxed it. r²SCAN at 500 eV (PAW, Γ point, dipole correction) then relaxed it for up to 12 steps, towards 0.12 eV/Å. Atoms tagged 0 stayed where the potentials put them, and those tagged 2 moved as one body. The undoped stacks' and crystalline oxides' values were calculated beforehand in the DFT code, with the same PAW files. A threshold shift is the vacuum step of a blank, which is the same stack with a layer of HfO₂, less this stack's.", "check_against_measurements": "This method missed its check: for six elements, differences between mean shifts were 0.32 V off, where 0.25 was allowed and predicting no change gives 0.44. That supports a large change's direction, and not its size. The other quantities are unchecked. No measured shift was compared for B. No measured shift was compared for Pa.", "limits": "There is no silicon channel, gate metal or fixed charge, and the layer was put at the interface by hand. The potentials have no explicit long-range electrostatics. PET-MAD's energies favour large dipoles more than r²SCAN's do, so it probably exaggerates differences between layers. The slab's free faces can set its gap. The melt's height is fixed by an assumed volume for each oxide, which the added thickness mostly repeats.", "note": "This is one small glass. Its step scatters from glass to glass by 0.6 to 1.2 V, depending on the layer, so only the mean of many is a prediction. A state's shares are as the DFT code divides it among the atoms, and another division would give other shares.", "zero_of_the_shifts": "The blank only adds HfO₂ to HfO₂, which should shift nothing, yet its vacuum step lies 0.26 ± 0.05 V from that of the stack with no layer, for an unknown cause. So the zero of these shifts is unsure by about that much, and those from the blank were mostly more negative than the measured ones. This layer's mean shift is negative from the blank and positive from the stack with no layer, so the calculation doesn't show which way it moves a threshold.", "threshold_shift_of_all_cells_V": {"mean": -0.244, "standard_error": 0.064, "cells": 126, "mean_from_the_stack_with_no_layer": 0.022}, "r2SCAN": {"vacuum_step_hafnia_less_silica_eV": 0.408, "slab_gap_eV": 2.455, "highest_filled_state_shares": {"O": 0.94, "Si": 0.0, "Hf": 0.05, "Pa": 0.0, "B": 0.0}, "lowest_empty_state_shares": {"O": 0.11, "Si": 0.0, "Hf": 0.0, "Pa": 0.88, "B": 0.0}, "threshold_shift_V": -1.435, "largest_force_left_eV_per_angstrom": 0.087, "dopants": {"B": {"effective_coordination_number": 3.44, "oxygen_bond_angstrom": 1.421, "share_of_its_oxygens_on_Si": 0.71, "share_of_its_oxygens_on_Hf": 0.14}, "Pa": {"effective_coordination_number": 4.83, "oxygen_bond_angstrom": 2.144, "share_of_its_oxygens_on_Si": 0.24, "share_of_its_oxygens_on_Hf": 0.6}}, "Si_O_Si_bridges": 42, "oxygens_on_one_Si": 11, "O_O_bonds": 0}, "structure_from_the_learned_potentials": {"cell_angstrom": [10.5, 10.5, 30.0], "elements": "O Si O Si O O O O O O Si O Si O O O O Si O Si O O O Si O O Si O O O O Si Si Si O O Si O Si O O O O O O O Si Si Si O Si O Si Si O Si O O O O Si O Si Si O O O O O O Si O O Hf O O O O O O O Hf O O Hf O O Hf Hf Hf Hf O O O O O Hf O O O O O Hf O Hf Hf Hf O Hf O Hf Hf O O O Hf O Hf Hf O O O O Hf O O O O O O Hf O O Hf O O Hf O O Hf Hf O O O O O O Pa O Pa O O O O Pa O O O Pa O Pa O Pa O B O B O O O", "tags": "10001100010110110101101110011001111100011100111000100111100001000000010011211212221112221112221121211221212112211211211221221222211222112112221111111111111111111111111111", "positions_angstrom": [[1.087, 3.826, 9.733], [8.499, 0.38, 6.658], [6.005, 5.307, 8.25], [9.253, 5.872, 7.193], [2.446, 9.365, 14.143], [6.942, 3.49, 10.089], [2.183, 1.842, 8.439], [8.112, 10.235, 8.101], [0.698, 2.908, 6.518], [6.856, 8.697, 9.27], [9.8, 2.844, 7.365], [9.463, 8.687, 10.2], [1.007, 2.213, 9.512], [5.594, 0.103, 7.632], [10.007, 4.449, 11.777], [3.469, 0.295, 16.131], [1.512, 9.627, 8.107], [6.931, 9.8, 14.461], [10.091, 1.973, 8.702], [8.403, 8.247, 9.12], [4.386, 4.17, 10.017], [7.318, 10.379, 5.646], [6.848, 0.883, 10.028], [3.619, 4.214, 11.464], [6.675, 9.122, 15.884], [7.854, 5.862, 6.36], [1.434, 7.113, 6.344], [2.265, 1.134, 13.543], [2.892, 8.327, 10.021], [1.994, 0.681, 6.078], [9.397, 4.352, 7.732], [8.495, 7.349, 13.675], [1.603, 2.016, 12.31], [0.751, 4.912, 10.899], [2.974, 0.056, 18.834], [2.244, 5.158, 11.582], [5.011, 2.874, 6.443], [5.503, 6.865, 6.143], [4.252, 7.87, 6.15], [3.0, 10.039, 11.965], [1.015, 8.366, 11.872], [1.103, 1.367, 10.873], [9.069, 6.907, 8.456], [4.816, 9.271, 5.435], [7.524, 0.86, 14.502], [3.495, 7.417, 12.412], [7.332, 2.189, 11.004], [2.5, 8.381, 8.499], [2.096, 2.129, 6.834], [8.59, 2.023, 6.636], [2.636, 8.491, 11.619], [5.71, 4.23, 5.862], [5.738, 3.947, 9.126], [10.276, 7.62, 11.216], [5.546, 10.352, 13.702], [6.125, 1.395, 13.734], [0.33, 6.379, 10.342], [1.685, 7.072, 7.963], [0.053, 6.23, 6.225], [9.991, 10.393, 6.352], [1.025, 9.971, 6.577], [4.608, 4.768, 12.618], [6.66, 10.376, 8.813], [6.28, 5.552, 6.649], [3.852, 8.416, 7.617], [5.303, 1.534, 5.561], [3.381, 3.003, 6.409], [5.571, 2.79, 7.988], [1.128, 8.597, 5.749], [0.293, 2.623, 13.006], [5.718, 0.02, 6.008], [2.946, 6.941, 5.658], [7.988, 3.096, 16.559], [8.152, 9.269, 19.209], [6.374, 9.159, 22.746], [4.572, 2.426, 20.424], [4.718, 7.682, 20.587], [6.372, 3.912, 22.747], [8.055, 5.231, 20.844], [8.124, 3.586, 24.558], [8.124, 8.838, 24.558], [4.622, 5.027, 23.04], [6.474, 7.916, 18.735], [1.274, 10.459, 20.876], [8.027, 4.21, 18.268], [9.873, 9.161, 22.742], [1.13, 1.144, 24.505], [8.123, 10.275, 23.032], [1.054, 4.147, 18.578], [2.835, 1.286, 20.462], [4.757, 3.897, 19.097], [9.876, 1.186, 22.551], [4.624, 1.144, 24.505], [2.87, 3.914, 22.748], [4.277, 2.937, 17.445], [2.121, 6.963, 15.177], [4.624, 10.274, 23.033], [4.642, 10.463, 20.91], [1.121, 3.584, 24.565], [7.297, 6.308, 14.027], [0.09, 0.589, 15.546], [6.373, 6.437, 22.556], [2.872, 7.69, 24.137], [8.052, 7.796, 20.64], [2.872, 2.437, 24.132], [2.942, 8.743, 15.935], [9.873, 2.44, 24.133], [6.209, 5.332, 18.671], [1.113, 9.529, 19.074], [1.119, 8.837, 24.559], [1.123, 5.025, 23.04], [9.684, 6.489, 20.509], [8.676, 8.316, 17.339], [2.876, 1.19, 22.545], [7.98, 0.047, 20.834], [2.991, 6.401, 20.424], [4.619, 3.584, 24.561], [6.406, 6.551, 20.401], [4.563, 9.159, 19.226], [9.876, 3.909, 22.746], [8.116, 1.147, 24.502], [1.077, 5.552, 20.746], [1.129, 6.397, 24.509], [1.122, 10.277, 23.032], [2.484, 8.098, 19.59], [2.878, 6.44, 22.553], [2.872, 9.165, 22.75], [9.873, 6.436, 22.555], [8.125, 6.396, 24.511], [7.946, 5.676, 16.659], [6.347, 1.23, 20.389], [6.371, 1.187, 22.546], [4.624, 8.834, 24.558], [6.374, 7.688, 24.137], [2.849, 4.053, 14.887], [1.837, 2.795, 19.796], [9.873, 7.692, 24.134], [4.714, 5.186, 20.887], [6.305, 10.384, 18.883], [6.371, 2.439, 24.13], [8.125, 5.026, 23.038], [4.623, 6.394, 24.515], [10.227, 8.093, 19.43], [0.936, 5.487, 16.982], [1.276, 8.756, 17.115], [2.963, 2.791, 11.834], [4.258, 8.198, 17.458], [10.192, 7.058, 16.86], [4.631, 7.624, 15.057], [7.151, 4.262, 14.838], [9.639, 7.213, 14.784], [9.663, 5.467, 18.754], [1.323, 2.722, 17.058], [7.844, 8.839, 13.561], [9.878, 1.593, 16.898], [5.452, 5.198, 15.7], [6.326, 2.052, 12.268], [8.827, 2.331, 11.532], [6.114, 7.195, 16.598], [9.713, 2.976, 18.542], [3.478, 5.995, 14.053], [6.814, 2.873, 19.259], [3.197, 2.237, 15.774], [9.134, 7.115, 12.204], [9.591, 3.244, 12.458], [3.024, 5.088, 18.871], [2.622, 10.319, 13.258], [9.792, 0.038, 18.486], [8.634, 3.632, 13.612], [5.4, 2.506, 14.642]]}, "structure_after_r2SCAN": {"cell_angstrom": [10.5, 10.5, 30.0], "elements": "O Si O Si O O O O O O Si O Si O O O O Si O Si O O O Si O O Si O O O O Si Si Si O O Si O Si O O O O O O O Si Si Si O Si O Si Si O Si O O O O Si O Si Si O O O O O O Si O O Hf O O O O O O O Hf O O Hf O O Hf Hf Hf Hf O O O O O Hf O O O O O Hf O Hf Hf Hf O Hf O Hf Hf O O O Hf O Hf Hf O O O O Hf O O O O O O Hf O O Hf O O Hf O O Hf Hf O O O O O O Pa O Pa O O O O Pa O O O Pa O Pa O Pa O B O B O O O", "tags": "10001100010110110101101110011001111100011100111000100111100001000000010011211212221112221112221121211221212112211211211221221222211222112112221111111111111111111111111111", "positions_angstrom": [[1.059, 3.811, 9.724], [8.499, 0.38, 6.658], [6.005, 5.307, 8.25], [9.253, 5.872, 7.193], [2.402, 9.329, 14.14], [6.957, 3.501, 10.073], [2.183, 1.842, 8.439], [8.112, 10.235, 8.101], [0.698, 2.908, 6.518], [6.85, 8.704, 9.275], [9.8, 2.844, 7.365], [9.447, 8.666, 10.22], [1.005, 2.202, 9.512], [5.594, 0.103, 7.632], [10.002, 4.445, 11.777], [3.43, 0.292, 16.094], [1.512, 9.627, 8.107], [6.898, 9.803, 14.392], [10.091, 1.973, 8.702], [8.392, 8.229, 9.142], [4.382, 4.165, 9.996], [7.318, 10.379, 5.646], [6.859, 0.897, 10.009], [3.618, 4.205, 11.451], [6.728, 9.162, 15.844], [7.854, 5.862, 6.36], [1.434, 7.113, 6.344], [2.301, 1.1, 13.501], [2.907, 8.301, 10.016], [1.994, 0.681, 6.078], [9.397, 4.352, 7.732], [8.488, 7.371, 13.671], [1.636, 1.984, 12.278], [0.746, 4.901, 10.896], [2.9, -0.027, 18.842], [2.242, 5.124, 11.549], [5.011, 2.874, 6.443], [5.503, 6.865, 6.143], [4.252, 7.87, 6.15], [3.056, 9.974, 11.975], [1.032, 8.376, 11.838], [1.126, 1.325, 10.849], [9.069, 6.907, 8.456], [4.816, 9.271, 5.435], [7.543, 0.839, 14.392], [3.466, 7.332, 12.433], [7.343, 2.198, 10.99], [2.5, 8.381, 8.499], [2.096, 2.129, 6.834], [8.59, 2.023, 6.636], [2.661, 8.431, 11.628], [5.71, 4.23, 5.862], [5.738, 3.947, 9.126], [10.294, 7.607, 11.216], [5.5, 10.388, 13.681], [6.131, 1.412, 13.695], [0.326, 6.366, 10.329], [1.685, 7.072, 7.963], [0.053, 6.23, 6.225], [9.991, 10.393, 6.352], [1.025, 9.971, 6.577], [4.622, 4.75, 12.582], [6.66, 10.376, 8.813], [6.28, 5.552, 6.649], [3.852, 8.416, 7.617], [5.303, 1.534, 5.561], [3.381, 3.003, 6.409], [5.571, 2.79, 7.988], [1.128, 8.597, 5.749], [0.332, 2.61, 12.959], [5.718, 0.02, 6.008], [2.946, 6.941, 5.658], [7.933, 3.019, 16.588], [8.09, 9.213, 19.237], [6.316, 9.061, 22.745], [4.479, 2.33, 20.331], [4.636, 7.592, 20.638], [6.313, 3.814, 22.746], [8.003, 5.147, 20.811], [8.066, 3.488, 24.557], [8.066, 8.74, 24.558], [4.564, 4.929, 23.04], [6.341, 7.901, 18.827], [1.207, 10.328, 20.864], [7.99, 4.148, 18.315], [9.814, 9.062, 22.742], [1.072, 1.046, 24.505], [8.064, 10.177, 23.032], [1.01, 4.059, 18.589], [2.743, 1.199, 20.469], [4.734, 3.838, 19.07], [9.818, 1.088, 22.55], [4.566, 1.046, 24.504], [2.812, 3.815, 22.747], [4.265, 2.954, 17.386], [2.27, 6.879, 15.23], [4.566, 10.176, 23.032], [4.585, 10.389, 20.913], [1.063, 3.486, 24.565], [7.366, 6.248, 13.992], [0.098, 0.583, 15.551], [6.315, 6.338, 22.555], [2.814, 7.592, 24.136], [8.018, 7.716, 20.638], [2.814, 2.339, 24.132], [2.932, 8.719, 15.941], [9.815, 2.342, 24.133], [6.187, 5.325, 18.627], [1.072, 9.422, 19.06], [1.06, 8.739, 24.559], [1.065, 4.927, 23.039], [9.633, 6.407, 20.514], [8.403, 8.037, 17.409], [2.817, 1.092, 22.544], [7.914, -0.027, 20.827], [2.936, 6.302, 20.439], [4.56, 3.486, 24.56], [6.344, 6.486, 20.426], [4.484, 9.078, 19.278], [9.818, 3.811, 22.746], [8.058, 1.049, 24.502], [1.021, 5.474, 20.745], [1.071, 6.299, 24.508], [1.064, 10.178, 23.031], [2.448, 7.989, 19.559], [2.819, 6.342, 22.552], [2.813, 9.067, 22.75], [9.814, 6.338, 22.555], [8.067, 6.298, 24.51], [7.988, 5.563, 16.6], [6.271, 1.163, 20.394], [6.313, 1.089, 22.546], [4.566, 8.736, 24.558], [6.316, 7.59, 24.137], [2.883, 4.0, 14.812], [1.703, 2.693, 19.841], [9.815, 7.594, 24.134], [4.676, 5.095, 20.868], [6.247, 10.348, 18.88], [6.313, 2.341, 24.13], [8.067, 4.928, 23.037], [4.565, 6.296, 24.514], [10.186, 7.966, 19.352], [0.848, 5.417, 16.972], [1.245, 8.641, 17.096], [2.988, 2.755, 11.779], [4.296, 8.225, 17.434], [10.128, 6.971, 16.903], [4.722, 7.667, 15.075], [7.208, 4.254, 14.891], [9.575, 7.361, 14.854], [9.622, 5.399, 18.75], [1.281, 2.664, 17.063], [7.74, 8.808, 13.452], [9.824, 1.554, 16.892], [5.504, 5.285, 15.655], [6.308, 2.065, 12.226], [8.838, 2.318, 11.515], [6.202, 7.268, 16.691], [9.653, 2.908, 18.532], [3.692, 5.978, 14.145], [6.756, 2.842, 19.299], [3.178, 2.23, 15.741], [9.192, 7.101, 12.24], [9.598, 3.233, 12.466], [2.954, 4.973, 18.893], [2.638, 10.269, 13.252], [9.712, -0.102, 18.425], [8.668, 3.587, 13.612], [5.45, 2.522, 14.63]]}, "run_times": ["melt and quench of 2 cells with the learned potential PET-MAD, 64 runs (170 atoms): 2,174 to 5,826 s each on 4 vCPUs (AMD EPYC, Intel Xeon).", "r²SCAN relaxation, 128 runs (170 atoms): 224 to 2,794 s each on 16 vCPUs (AMD EPYC, Intel Xeon).", "HSE06 single point, 4 runs (170 atoms): 547 to 1,471 s each on 16 vCPUs (AMD EPYC, Intel Xeon)."]}